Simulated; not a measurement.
{"formula": "Ni4Cu4Zn", "space_group": "I4/mmm", "property": "electric field gradients and quadrupole couplings", "method": {"name": "r²SCAN", "program": "dft", "known_error": "In our tests on 74 crystals, none a known magnet or with a U, 83 quadrupole couplings lay typically 10% from the measured ones, but small ones can be far off, and in four salts with nearly degenerate d orbitals Fe's Mössbauer splittings were mostly 1.6 to 3 times too large."}, "notes": ["The gradients are for atoms at rest. Vzz is the tensor's principal value of largest size. A coupling is the size of eQVzz/h, for the isotope's tabulated quadrupole moment Q (Stone, IAEA, INDC(NDS)-0833, 2021).", "The gradients are those of the magnetic state, whose order, uneven filling of the orbitals or slight distortion can give a site a gradient or an asymmetry that the structure's symmetry forbids. Where it makes a site's atoms differ, the largest is given. An NQR line leaves out the hyperfine field of that order, which would split it."], "caution": "Some of these results are doubtful; see the notes after them.", "structure": {"cell": {"a": 7.463, "c": 3.582}, "sites": [["Ni", "8i", 0.3385, 0, 0], ["Cu", "8h", 0.3312, 0.3312, 0], ["Zn", "2a", 0, 0, 0]], "relaxed_in": "r²SCAN", "starting_structure": "a calculated one from the Alexandria database"}, "values": {"sites": {"Ni": {"Vzz_1e21_V_per_m2": null}, "Cu": {"Vzz_1e21_V_per_m2": 1.31, "asymmetry": 0.87, "Vzz_axis": "at right angles to c", "isotope": "63Cu", "quadrupole_coupling_size_MHz": 6.94, "highest_NQR_line_MHz": 3.88}, "Zn": {"Vzz_1e21_V_per_m2": 1.35, "asymmetry": 0.0, "isotope": "67Zn", "quadrupole_coupling_size_MHz": 3.98, "highest_NQR_line_MHz": 1.19}}}, "ground_state": {"method": "r²SCAN", "program": "dft", "energy_above_hull_meV_per_atom": 39, "magnetic_order": "antiferromagnetic"}, "notes_on_the_results": {"notes": ["In 10²¹ V/m², Vzz comes out as +0.1 (asymmetry 0.91) at Ni. That isn't given as a value, since it changes much with the k-points.", "By Löwdin's projections, Cu's d orbitals hold 9.78 electrons, and dxy + dx²−y² − (dxz + dyz)/2 − dz² is 0.00, with z along the axis of Vzz. These counts move charge from anions to cations, so they compare only between sites with like neighbours, and to about 0.03 electron. A positive imbalance makes Vzz more positive, but uneven p orbitals, which aren't counted, often outweigh it.", "At Zn, a coarser mesh of k-points may change the gradient by up to a quarter, or by 0.04 × 10²¹ V/m² where it is small.", "Where the asymmetry is near 1, Vzz's sign and axis say little.", "The remaining notes are on the crystal's structure and ground state.", "DFT often gives a metal weak moments that the real one lacks, so this one's may not be real."]}, "run_times": {"this_property": ["r²SCAN single point with electric field gradients, 2 runs (18 atoms, spin-polarised): 45 s (448 k-points) and 2.1 min (864 k-points) on 16 vCPUs (AMD EPYC).", "r²SCAN single point (18 atoms, 648 k-points, spin-polarised): 99 s on 16 vCPUs (AMD EPYC).", "Together these used 71 vCPU-minutes."]}}